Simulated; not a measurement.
{"formula": "Sr2NdCu2NbO8", "space_group": "I4/mcm", "property": "effective masses", "method": {"name": "r²SCAN without spin–orbit coupling or phonons, as the bare bands' conductivity masses, averaged over each edge's carriers at 300 K", "program": "Our DFT code and BoltzTraP2 26.3.1", "known_error": "We have no test on magnets, whose masses depend strongly on the functional."}, "notes": ["A carrier's mass is the harmonic mean over directions.", "The distance to the next band is the least at one k-point, among the states within 0.1 eV of the edge.", "Real 4f levels, which are left out, can lie within the gap, and then take the place of a band edge.", "The moments are held in their order, which a real crystal may have lost at 300 K. Another order, even of nearly the same energy, can halve or double a heavy mass.", "Values are capped at 50 mₑ. A heavier mass is only rough, and the interpolation's noise can make it far too light.", "Coordinates of k are in the reciprocal axes of the conventional cell.", "The remaining notes are on the crystal's structure and ground state.", "Nd is calculated as trivalent, with its 4f electrons held in the core, so their moment and levels are left out. Its PAW file is pslibrary's, regenerated with an added f projector that was set by agreement with VASP.", "r²SCAN can choose the wrong magnetic order, or give one to a crystal that really has none."], "caution": "Some of these results are doubtful; see the notes after them.", "structure": {"cell": {"a": 5.487, "c": 23.42}, "sites": [["Sr", "8g", 0, 0.5, 0.099], ["Nd", "4b", 0, 0.5, 0.25], ["Cu", "8f", 0, 0, 0.1779], ["Nb", "4c", 0, 0, 0], ["O", "8f", 0, 0, 0.0832], ["O", "8h", 0.1852, 0.6852, 0], ["O", "16l", 0.2484, 0.7484, 0.3162]], "relaxed_in": "r²SCAN", "starting_structure": "a calculated one from the Open Quantum Materials Database"}, "values": {"electron_mass_mₑ": 1.0, "electron_masses_by_direction_mₑ": {"in the ab plane": 0.73, "along c": 7.4}, "electron_density_of_states_mass_mₑ": 1.7, "effective_density_of_conduction_states_at_300_K_per_cm3": 5.3e+19, "conduction_bottom_at": "zone-boundary point k = (0.5, 0.5, 0)", "distance_to_the_next_conduction_band_of_its_spin_eV": 0.03, "hole_mass_mₑ": 0.64, "hole_masses_by_direction_mₑ": {"in the ab plane": 0.43, "along c": "over 50"}, "hole_density_of_states_mass_mₑ": 3.2, "effective_density_of_valence_states_at_300_K_per_cm3": 1.5e+20, "valence_top_at": "zone-boundary point k = (0.5, 0, 0.5)", "distance_to_the_next_valence_band_of_its_spin_eV": 0.0}, "ground_state": {"method": "r²SCAN", "program": "our DFT code", "energy_above_hull_meV_per_atom": 0, "magnetic_order_without_4f_moments": "antiferromagnetic"}, "notes_on_the_results": {"notes": ["Holes, whose edge lies at the zone-boundary point k = (0.5, 0, 0.5): 0.43 mₑ in the ab plane and 120 along c, with a harmonic mean of 0.64. Their density-of-states mass, with all bands and valleys, is 3.25 mₑ. Two bands of one spin meet at the edge.", "HSE06 puts the conduction bottom at zone-boundary point k = (0, 0, 1), so the electrons' masses may differ from these.", "The gap of these bands, 0.54 eV, is well under HSE06's, 2.60, but HSE06 can overstate the gaps of such compounds, so either may be the nearer.", "The remaining notes are on the crystal's structure and ground state.", "Without a U, the gap in r²SCAN of a compound with moments on an open d shell can be several times too narrow."]}, "run_times": {"this_property": ["Our DFT code, r²SCAN single point with band energies, 7 runs (28 atoms, 100 k-points, spin-polarised): from 16 s (bands at 1 k-point) to 86 s (bands at 320 k-points) on 16 vCPUs (AMD EPYC), summing to 6.9 min.", "BoltzTraP2, band interpolation and Boltzmann transport (28 atoms, 10 bands, 686 irreducible k-points): 13 s on 4 vCPUs (AMD EPYC).", "Together these used 1.9 vCPU-hours."]}}